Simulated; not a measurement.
{"formula": "CaIn2Cl6", "space_group": "C2/c", "property": "Bader charges", "method": {"name": "r²SCAN+rVV10, with Bader's analysis of the density", "program": "our DFT code", "known_error": "In our tests on over 100 crystals, our DFT code's and VASP's mean charges of an element differed by 0.01 e in the median, and by about 0.3 e at most, in perchlorates, where our DFT code's match a calculation with all the electrons."}, "notes": ["A Bader charge is not an oxidation state: in a salt it's usually smaller, and in an alloy it also counts how the atoms share the space.", "Our own script averages the atoms' charges, and gives any maximum of the density on a bond between two like atoms of a non-metal or metalloid to those atoms.", "The remaining notes are on the crystal's structure and ground state.", "The gap of a halide in r²SCAN+rVV10 is typically 25 to 35% too narrow, by our tests."], "structure": {"cell": {"a": 9.16, "b": 11.627, "c": 11.719, "beta": 111.48}, "sites": [["Ca", "4e", 0, 0.0855, 0.25], ["In", "8f", 0.1235, 0.4328, 0.2118], ["Cl", "8f", 0.1092, 0.0799, 0.6377], ["Cl", "8f", 0.1128, 0.2387, 0.1254], ["Cl", "8f", 0.196, 0.4384, 0.5767]], "relaxed_in": "r²SCAN+rVV10", "starting_structure": "a calculated one from the Alexandria database"}, "values": {"mean_charges_e": {"Ca": 1.61, "In": 1.19, "Cl": -0.66}, "mean_basin_volumes_Å3": {"Ca": 13.4, "In": 22.2, "Cl": 34.0}}, "ground_state": {"method": "r²SCAN+rVV10", "program": "our DFT code", "energy_above_hull_meV_per_atom": 61, "magnetic_order": "none"}, "notes_on_the_results": {"notes": ["The basins leave out 10% of the cell, where the density is under 0.001 electrons per bohr³."]}, "run_times": {"this_property": ["Our DFT code, r²SCAN+rVV10 single point with Bader charges (18 atoms, 100 k-points): 25 s on 16 vCPUs (Intel Xeon)."]}}